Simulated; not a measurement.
{"formula": "C12H11ClN2O", "space_group": "P2_1", "property": "relaxed structure and formation energy", "method": {"name": "r²SCAN+rVV10", "program": "dft", "known_error": "On molecular and organic crystals with hydrogen in our tests, none with a Hubbard U, it put 14 formation energies 0.1 eV per atom below their measured enthalpies, and made volumes 5% too small, on average. Its competing phases and elements may have used any of our builds. Put on one zero, their energies agreed within 0.13 meV per atom in nine of ten, but about one magnetic run in fifty ended in another state."}, "notes": ["The hull is built from a list of measured and predicted phases of these elements, in the same method. Most of those were relaxed by a learned potential and then loosely by DFT, which in a few left the potential's cell as it was.", "The formation energy leaves out zero-point energy, which matters with so much hydrogen, and in our tests those of compounds rich in N–H bonds lay 0.06 to 0.19 eV per atom below their measured enthalpies.", "The cohesive energy is relative to free atoms, and not to free molecules.", "An organic compound can lie far above the hull and still keep, since its bonds change only over high barriers.", "The groups are judged by their atoms' distances, and leave out bonds to metals.", "A label such as C1 counts that element's sites, in the structure's order.", "The formation energy is relative to graphite, H₂ molecules, O₂ molecules, N₂ molecules and Cl₂ molecules.", "Our list of phases has no other structure of this formula, so none was compared.", "In a crystal of molecules, the gap in r²SCAN+rVV10 was typically 35 to 45% narrower than by G₀W₀ in our tests."], "caution": "Some of these results are doubtful; see the notes after them.", "values": {"formation_energy_eV_per_atom": -0.103, "energy_above_hull_meV_per_atom": 252, "cohesive_energy_eV_per_atom": 4.99, "band_gap_eV": 3.32, "gap_is_direct": false, "least_direct_gap_eV": 3.35, "density_g_per_cm3": 1.49, "volume_Å3_per_atom": 9.7, "magnetic_order": "none", "covalent_groups_of_non_metals_per_formula_unit": {"C12H11ClN2O": 1}, "dimensions_of_bonding": 0, "is_polar": true, "nearest_neighbours_Å": {"H–N": 1.04, "C–H": 1.08, "C–O": 1.25, "C–N": 1.31, "C–C": 1.36, "C–Cl": 1.74}, "neighbours": {"C1": "1 N at 1.31 Å and 2 C at 1.44 and 1.49 Å", "C2 and C6": "3 C at 1.36 to 1.51 Å", "C3, C5, C8, C9 and C12": "1 H at 1.08 Å and 2 C at 1.36 to 1.43 Å (C–C–C 119 to 122°)", "C4": "2 H at 1.09 and 1.10 Å (107° apart) and 2 C at 1.50 and 1.51 Å (C–C–C 114°)", "C7": "3 H at 1.09 Å and 1 C at 1.49 Å", "C10": "2 C at 1.39 and 1.40 Å (122° apart) and 1 Cl at 1.74 Å", "C11": "1 O at 1.25 Å, 1 N at 1.37 Å and 1 C at 1.43 Å", "H1, H2, H3, H4, H5, H6, H7, H8, H9 and H11": "1 C at 1.08 to 1.10 Å", "H10": "1 N at 1.04 Å, facing 1 O at 1.67 Å (N–H···O 163°)", "O": "1 C at 1.25 Å", "N1": "1 C at 1.31 Å and 1 N at 1.33 Å (C–N–N 118°)", "N2": "1 H at 1.04 Å, 1 N at 1.33 Å and 1 C at 1.37 Å (N–N–C 127°)", "Cl": "1 C at 1.74 Å"}, "lowest_mixture_of_other_formulas": [{"formula": "C", "share_of_atoms": 0.426}, {"formula": "NH3·H2O", "space_group": "Pbca", "share_of_atoms": 0.259, "formation_energy_eV_per_atom": -0.675}, {"formula": "NH4Cl", "space_group": "P-43m", "share_of_atoms": 0.222, "formation_energy_eV_per_atom": -0.706, "structure_is_from": "the Materials Project"}, {"formula": "CH4", "space_group": "I-43m", "share_of_atoms": 0.093, "formation_energy_eV_per_atom": -0.258, "structure_is_from": "the Materials Project"}], "energy_above_that_mixture_meV_per_atom": 252}, "structure": {"cell": {"a": 6.887, "b": 6.885, "c": 11.138, "beta": 97.41}, "sites": [["C", "2a", 0.0323, -0.001, 0.1711], ["C", "2a", 0.0094, 0.7007, 0.8521], ["C", "2a", 0.065, 0.3401, 0.3977], ["C", "2a", 0.1472, 0.3495, 0.1813], ["C", "2a", 0.1107, 0.373, 0.5212], ["C", "2a", 0.197, 0.3825, 0.3161], ["C", "2a", 0.2305, 0.9308, 0.2238], ["C", "2a", 0.1915, 0.7519, 0.9059], ["C", "2a", 0.2901, 0.4546, 0.5661], ["C", "2a", 0.3776, 0.4611, 0.3645], ["C", "2a", 0.3381, 0.6062, 0.9347], ["C", "2a", 0.424, 0.5, 0.4873], ["H", "2a", 0.0063, 0.3339, 0.5821], ["H", "2a", 0.0766, 0.7794, 0.6365], ["H", "2a", 0.1008, 0.4879, 0.138], ["H", "2a", 0.2277, 0.7751, 0.2394], ["H", "2a", 0.2801, 0.305, 0.1444], ["H", "2a", 0.2314, 0.9013, 0.9279], ["H", "2a", 0.279, 1.0036, 0.3094], ["H", "2a", 0.3377, 0.9632, 0.1621], ["H", "2a", 0.3275, 0.4807, 0.6623], ["H", "2a", 0.3739, 0.3101, 0.9367], ["H", "2a", 0.4351, 1.064, 0.4811], ["O", "2a", 0.4886, 0.1317, 0.0189], ["N", "2a", 0.1001, 0.3638, 0.8568], ["N", "2a", 0.2778, 0.4207, 0.9057], ["Cl", "2a", 0.4466, 1.0125, 0.7298]], "relaxed_in": "r²SCAN+rVV10", "before_relaxation": {"source": "a measured one from the Crystallography Open Database", "space_group": "P2_1", "cell": {"a": 7.27, "b": 7.076, "c": 11.227, "beta": 100.57}, "sites": [["C", "2a", 0.0146, 0, 0.1646], ["C", "2a", 0.0382, 0.6957, 0.8525], ["C", "2a", 0.0477, 0.335, 0.3987], ["C", "2a", 0.1038, 0.3491, 0.1827], ["C", "2a", 0.1067, 0.356, 0.5235], ["C", "2a", 0.1662, 0.3717, 0.3194], ["C", "2a", 0.2113, 0.9407, 0.2179], ["C", "2a", 0.2161, 0.7349, 0.9034], ["C", "2a", 0.2805, 0.4195, 0.5684], ["C", "2a", 0.3447, 0.4342, 0.3679], ["C", "2a", 0.3489, 0.5868, 0.9379], ["C", "2a", 0.4041, 0.462, 0.4909], ["H", "2a", 0, 0.3338, 0.574], ["H", "2a", 0.069, 0.8138, 0.636], ["H", "2a", 0.071, 0.4628, 0.157], ["H", "2a", 0.215, 0.8008, 0.226], ["H", "2a", 0.217, 0.3158, 0.149], ["H", "2a", 0.252, 0.8558, 0.911], ["H", "2a", 0.255, 0.9968, 0.299], ["H", "2a", 0.287, 0.9818, 0.168], ["H", "2a", 0.331, 0.4348, 0.661], ["H", "2a", 0.349, 0.3308, 0.941], ["H", "2a", 0.465, 0.9978, 0.478], ["O", "2a", 0.4818, 0.1071, 0.015], ["N", "2a", 0.1022, 0.3615, 0.8662], ["N", "2a", 0.2803, 0.4112, 0.9154], ["Cl", "2a", 0.496, 0.9838, 0.7261]]}}, "measured": ["The calculation began from the structure of COD 2003908 (Moreau et al., Acta Crystallographica C, 1995, doi:10.1107/S0108270195002757)."], "notes_on_the_results": {"notes": ["DFT reaches this structure both by itself and after a learned potential has taken the relaxation's first steps. No distortion of lower symmetry was looked for, except any that an order of spins or orbitals brings, so the crystal may be unstable against one.", "The crystal's relaxation moved far from the starting structure.", "Its volume ends 8% smaller than in the measured structure from which it began. The calculation leaves out thermal and zero-point expansion.", "The strongest bonds, judged by their lengths, form separate C₁₂H₁₁ON₂Cl groups, and the shortest contact between those is H–O at 1.67 Å. Between atoms other than H it is O–N at 2.68 Å.", "No moments survive from a start with parallel spins.", "The band gap is indirect, from the zone-boundary point k = (0.5, 0, 0) to the zone-boundary point k = (0, 0, 0.5). The least direct gap lies at the zone-boundary point k = (0.5, 0, −0.5). Here k is in the reciprocal axes of the conventional cell."]}, "run_times": {"relaxation_and_ground_state": ["The learned potential PET-MAD, first guess at the structure, which DFT may not use (54 atoms): 24 s on 4 vCPUs (Intel Xeon).", "r²SCAN+rVV10 single point, 2 runs (54 atoms, 18 k-points, spin-polarised): 16 to 17 s each on 16 vCPUs (AMD EPYC).", "r²SCAN+rVV10 relaxation, 5 runs (54 atoms): from 11 s (12 k-points, 2 steps) to 47 s (18 k-points, 17 steps) on 16 vCPUs (AMD EPYC), summing to 2.2 min.", "r²SCAN+rVV10 single point with band energies, 2 runs (54 atoms, 18 k-points): 27 s (bands at 54 k-points) and 36 s (bands at 70 k-points) on 16 vCPUs (AMD EPYC).", "Together these used 63 vCPU-minutes."]}}